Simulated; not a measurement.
{"material": "Si₀.₀₆₂₅Ge₀.₉₃₇₅/AlAs₀.₈₇₅Sb₀.₁₂₅ on Ge(110)", "family": "junctions between semiconductors of different families", "design": {"substrate": "Ge", "face": "110", "first": "Si0.0625Ge0.9375", "second": "AlAs0.875Sb0.125"}, "junction": "Si₀.₀₆₂₅Ge₀.₉₃₇₅/AlAs₀.₈₇₅Sb₀.₁₂₅ on Ge(110)", "substrate": "Ge", "face": "110", "method": "VASP. Each layer is strained to the substrate's lattice and relaxed in r²SCAN+rVV10. Its band edges are HSE06's, plus the shift that spin–orbit coupling gives the valence edge in r²SCAN. A superlattice of the two, relaxed in r²SCAN, lines them up. An alloy's conduction edge is the centre of its lowest unfolded valley. Its valence edge comes from the centre of its cell's three top levels, split again by the standard three-band formula, with its parents' calculated splitting under this strain and the cell's own strength of spin–orbit coupling.", "check_against_measurements": {"summary": "Against 14 measured junctions between families, the barrier for holes missed by 0.38 eV on average and by up to 0.75. Ten have germanium or its tin alloy as one side, six of them from one laboratory, and all ten steps came out too large in size. Only two join a III–V to a II–VI, and both came out about 0.2 eV too small. The other two, with silicon and copper chloride, came out 0.6 eV too small, and silicon-rich layers were left out of these rules after that was seen. Ten were measured on (001), where the offset depends on the interface's make-up, and all were calculated on (110). Barriers for electrons missed by 0.34 on average, their changes were no better than predicting none, and the gaps weren't scored.", "properties": {"barrier for holes": {"bar": "missed, with values 0.38 eV off on average against a bar of 0.34, though its error in a change is 0.17 where predicting no change has 0.49", "least_change_taken_as_resolved": "0.65 eV"}}, "failed": {"barrier for electrons": "an error in a change of 0.34 eV, against a bar of 0.17 and 0.33 for predicting no change"}}, "limits": "The atoms are at rest and the interfaces abrupt. Each layer is taken as coherent and uniform, whether or not it could be grown so. This method's gaps are mostly too small, by up to about 0.3 eV in cubic III–V compounds, 0.5 in cubic II–VI ones and 0.9 in ZnO, so it can close a narrow gap that is really open. Real interfaces between families mix and dope each other, which is left out. Against the centre of the top levels in cells of 256 atoms, in r²SCAN without spin–orbit coupling, an alloy's valence edge was mostly within 0.04 eV, but up to 0.12 too low in alloys of very unlike anions, whose highest, partly localised level lay up to 0.18 above it. The small cell also mixes the valleys, so the conduction edge can lie 0.3 eV above the cell's lowest level, and is then uncertain by about 0.1.", "definition": "A barrier is the step in energy that a carrier meets in passing from the first layer into the second, as the mean of the superlattice's two interfaces. For electrons it is the second layer's conduction edge less the first's, and for holes the first layer's valence edge less the second's.", "barriers_eV": {"HSE06": {"electrons": -0.05, "holes": 0.926}, "HSE06 with spin–orbit coupling": {"electrons": -0.05, "holes": 0.906}}, "alignment_as_calculated": "of type II, with electrons in the second layer and holes in the first, whose edges lie 0.69 eV apart, though its smaller barrier is near enough to zero for the method's error to change the type", "first_layer": {"material": "Si0.0625Ge0.9375", "cell": "one special quasirandom structure of 32 atoms", "unstrained_a_by_Vegards_law_A": 5.637, "mean_strain_in_plane_percent": 0.23, "strain_along_growth_axis_percent": -0.13, "mean_tensile_stress_in_plane_GPa": 0.5, "mean_bond_lengths_A": {"Ge–Ge": 2.448, "Si–Ge": 2.41}, "band_gap_eV": {"HSE06": 0.823, "HSE06 with spin–orbit coupling": 0.74}, "HSE06_valleys_above_conduction_edge_eV": {"L": [0.0, 0.0, 0.04, 0.04], "Δ": [0.2, 0.2, 0.21], "Γ": [0.2], "X": [0.38, 0.35, 0.35]}, "splitting_of_top_two_valence_bands_from_its_parents_under_this_strain_eV": 0.018, "small_cells_own_highest_level_above_the_valence_edge_eV": 0.002, "structure_before_relaxing": {"cell_A": [[7.99, 0.0, 0.0], [0.0, 11.3, 0.0], [0.0, 0.0, 7.961]], "symbols": ["Ge", "Si", "Ge", "Ge", "Ge", "Ge", "Ge", "Ge", "Ge", "Ge", "Ge", "Ge", "Ge", "Ge", "Ge", "Si", "Ge", "Ge", "Ge", "Ge", "Ge", "Ge", "Ge", "Ge", "Ge", "Ge", "Ge", "Ge", "Ge", "Ge", "Ge", "Ge"], "positions_A": [[0.0, 0.0, 0.995], [0.0, 1.412, 2.985], [1.998, 2.825, 2.985], [1.998, 4.238, 0.995], [0.0, 0.0, 4.976], [0.0, 1.412, 6.966], [1.998, 2.825, 6.966], [1.998, 4.238, 4.976], [0.0, 5.65, 0.995], [0.0, 7.062, 2.985], [1.998, 8.475, 2.985], [1.998, 9.888, 0.995], [0.0, 5.65, 4.976], [0.0, 7.062, 6.966], [1.998, 8.475, 6.966], [1.998, 9.888, 4.976], [3.995, 0.0, 0.995], [3.995, 1.412, 2.985], [5.993, 2.825, 2.985], [5.993, 4.238, 0.995], [3.995, 0.0, 4.976], [3.995, 1.412, 6.966], [5.993, 2.825, 6.966], [5.993, 4.238, 4.976], [3.995, 5.65, 0.995], [3.995, 7.062, 2.985], [5.993, 8.475, 2.985], [5.993, 9.888, 0.995], [3.995, 5.65, 4.976], [3.995, 7.062, 6.966], [5.993, 8.475, 6.966], [5.993, 9.888, 4.976]]}, "structure_after_relaxing": {"cell_A": [[7.99, 0.0, 0.0], [0.0, 11.3, 0.0], [0.0, 0.0, 7.962]], "symbols": ["Ge", "Si", "Ge", "Ge", "Ge", "Ge", "Ge", "Ge", "Ge", "Ge", "Ge", "Ge", "Ge", "Ge", "Ge", "Si", "Ge", "Ge", "Ge", "Ge", "Ge", "Ge", "Ge", "Ge", "Ge", "Ge", "Ge", "Ge", "Ge", "Ge", "Ge", "Ge"], "positions_A": [[0.001, 0.022, 1.023], [0.004, 1.407, 2.99], [1.97, 2.801, 2.986], [1.993, 4.232, 1.0], [0.028, -0.001, 4.949], [0.005, 1.407, 6.962], [1.997, 2.824, 6.967], [1.993, 4.232, 4.972], [0.005, 5.656, 0.995], [0.005, 7.07, 2.99], [1.998, 8.497, 3.013], [1.993, 9.895, 0.999], [-0.0, 5.649, 4.976], [0.005, 7.071, 6.962], [1.993, 8.503, 6.939], [1.994, 9.895, 4.971], [3.995, -0.002, 0.996], [3.99, 1.407, 2.99], [6.02, 2.794, 2.99], [5.997, 4.232, 1.0], [3.968, -0.024, 4.975], [3.991, 1.407, 6.962], [5.993, 2.817, 6.962], [5.997, 4.232, 4.972], [3.99, 5.648, 1.0], [3.99, 7.07, 2.99], [5.993, 8.473, 2.986], [5.998, 9.895, 0.999], [3.995, 5.642, 4.972], [3.991, 7.07, 6.962], [5.997, 8.48, 6.966], [5.997, 9.895, 4.972]]}}, "second_layer": {"material": "AlAs0.875Sb0.125", "cell": "one special quasirandom structure of 32 atoms", "unstrained_a_by_Vegards_law_A": 5.728, "mean_strain_in_plane_percent": -1.36, "strain_along_growth_axis_percent": 0.9, "mean_tensile_stress_in_plane_GPa": -2.2, "mean_bond_lengths_A": {"Al–As": 2.449, "Al–Sb": 2.589}, "band_gap_eV": {"HSE06": 1.699, "HSE06 with spin–orbit coupling": 1.596}, "HSE06_valleys_above_conduction_edge_eV": {"X": [0.11, 0.08, 0.0], "Δ": [0.23, 0.23, 0.14], "L": [0.99, 0.97, 0.76, 0.75], "Γ": [0.89]}, "splitting_of_top_two_valence_bands_from_its_parents_under_this_strain_eV": 0.105, "small_cells_own_highest_level_above_the_valence_edge_eV": 0.016, "structure_before_relaxing": {"cell_A": [[7.99, 0.0, 0.0], [0.0, 11.3, 0.0], [0.0, 0.0, 8.168]], "symbols": ["Al", "As", "Al", "As", "Al", "As", "Al", "As", "Al", "As", "Al", "As", "Al", "As", "Al", "As", "Al", "As", "Al", "As", "Al", "Sb", "Al", "As", "Al", "As", "Al", "As", "Al", "As", "Al", "Sb"], "positions_A": [[0.0, 0.0, 1.021], [0.0, 1.412, 3.063], [1.998, 2.825, 3.063], [1.998, 4.238, 1.021], [0.0, 0.0, 5.105], [0.0, 1.412, 7.147], [1.998, 2.825, 7.147], [1.998, 4.238, 5.105], [0.0, 5.65, 1.021], [0.0, 7.062, 3.063], [1.998, 8.475, 3.063], [1.998, 9.888, 1.021], [0.0, 5.65, 5.105], [0.0, 7.062, 7.147], [1.998, 8.475, 7.147], [1.998, 9.888, 5.105], [3.995, 0.0, 1.021], [3.995, 1.412, 3.063], [5.993, 2.825, 3.063], [5.993, 4.238, 1.021], [3.995, 0.0, 5.105], [3.995, 1.412, 7.147], [5.993, 2.825, 7.147], [5.993, 4.238, 5.105], [3.995, 5.65, 1.021], [3.995, 7.062, 3.063], [5.993, 8.475, 3.063], [5.993, 9.888, 1.021], [3.995, 5.65, 5.105], [3.995, 7.062, 7.147], [5.993, 8.475, 7.147], [5.993, 9.888, 5.105]]}, "structure_after_relaxing": {"cell_A": [[7.99, 0.0, 0.0], [0.0, 11.3, 0.0], [0.0, 0.0, 8.174]], "symbols": ["Al", "As", "Al", "As", "Al", "As", "Al", "As", "Al", "As", "Al", "As", "Al", "As", "Al", "As", "Al", "As", "Al", "As", "Al", "Sb", "Al", "As", "Al", "As", "Al", "As", "Al", "As", "Al", "Sb"], "positions_A": [[0.009, 0.009, 1.03], [0.015, 1.432, 3.048], [1.991, 2.862, 3.049], [1.983, 4.255, 1.041], [0.094, 0.097, 5.107], [0.019, 1.427, 7.174], [1.906, 2.946, 7.164], [1.984, 4.259, 5.088], [0.015, 5.66, 1.036], [0.02, 7.022, 3.05], [1.981, 8.457, 3.06], [1.979, 9.848, 1.038], [0.001, 5.682, 5.095], [0.019, 7.026, 7.168], [1.998, 8.478, 7.159], [1.968, 9.84, 5.093], [3.992, -0.077, 1.119], [3.98, 1.443, 3.037], [6.001, 2.841, 3.065], [6.008, 4.256, 1.04], [3.887, 0.012, 4.999], [3.985, 1.424, 7.168], [6.092, 2.923, 7.151], [6.009, 4.258, 5.089], [3.981, 5.637, 1.022], [3.974, 7.022, 3.05], [6.006, 8.374, 2.971], [6.016, 9.856, 1.041], [3.996, 5.66, 5.109], [3.975, 7.023, 7.169], [5.991, 8.398, 7.253], [6.008, 9.851, 5.098]]}}, "superlattice_before_relaxing": {"cell_A": [[7.99, 0.0, 0.0], [0.0, 11.3, 0.0], [0.0, 0.0, 32.271]], "symbols": ["Ge", "Si", "Ge", "Ge", "Ge", "Ge", "Ge", "Ge", "Ge", "Ge", "Ge", "Ge", "Ge", "Ge", "Ge", "Si", "Ge", "Ge", "Ge", "Ge", "Ge", "Ge", "Ge", "Ge", "Ge", "Ge", "Ge", "Ge", "Ge", "Ge", "Ge", "Ge", "Ge", "Si", "Ge", "Ge", "Ge", "Ge", "Ge", "Ge", "Ge", "Ge", "Ge", "Ge", "Ge", "Ge", "Ge", "Si", "Ge", "Ge", "Ge", "Ge", "Ge", "Ge", "Ge", "Ge", "Ge", "Ge", "Ge", "Ge", "Ge", "Ge", "Ge", "Ge", "Al", "As", "Al", "As", "Al", "As", "Al", "As", "Al", "As", "Al", "As", "Al", "As", "Al", "As", "Al", "As", "Al", "As", "Al", "Sb", "Al", "As", "Al", "As", "Al", "As", "Al", "As", "Al", "Sb", "Al", "As", "Al", "As", "Al", "As", "Al", "As", "Al", "As", "Al", "As", "Al", "As", "Al", "As", "Al", "As", "Al", "As", "Al", "Sb", "Al", "As", "Al", "As", "Al", "As", "Al", "As", "Al", "Sb"], "positions_A": [[0.001, 0.022, 1.023], [0.004, 1.407, 2.99], [1.97, 2.801, 2.986], [1.993, 4.232, 1.0], [0.028, 11.299, 4.949], [0.005, 1.407, 6.962], [1.997, 2.824, 6.967], [1.993, 4.232, 4.972], [0.005, 5.656, 0.995], [0.005, 7.07, 2.99], [1.998, 8.497, 3.013], [1.993, 9.895, 0.999], [7.99, 5.649, 4.976], [0.005, 7.071, 6.962], [1.993, 8.503, 6.939], [1.994, 9.895, 4.971], [3.995, 11.298, 0.996], [3.99, 1.407, 2.99], [6.02, 2.794, 2.99], [5.997, 4.232, 1.0], [3.968, 11.276, 4.975], [3.991, 1.407, 6.962], [5.993, 2.817, 6.962], [5.997, 4.232, 4.972], [3.99, 5.648, 1.0], [3.99, 7.07, 2.99], [5.993, 8.473, 2.986], [5.998, 9.895, 0.999], [3.995, 5.642, 4.972], [3.991, 7.07, 6.962], [5.997, 8.48, 6.966], [5.997, 9.895, 4.972], [0.001, 0.022, 8.984], [0.004, 1.407, 10.952], [1.97, 2.801, 10.947], [1.993, 4.232, 8.961], [0.028, 11.299, 12.91], [0.005, 1.407, 14.924], [1.997, 2.824, 14.928], [1.993, 4.232, 12.934], [0.005, 5.656, 8.957], [0.005, 7.07, 10.951], [1.998, 8.497, 10.974], [1.993, 9.895, 8.961], [7.99, 5.649, 12.938], [0.005, 7.071, 14.924], [1.993, 8.503, 14.901], [1.994, 9.895, 12.933], [3.995, 11.298, 8.957], [3.99, 1.407, 10.951], [6.02, 2.794, 10.952], [5.997, 4.232, 8.961], [3.968, 11.276, 12.937], [3.991, 1.407, 14.924], [5.993, 2.817, 14.924], [5.997, 4.232, 12.934], [3.99, 5.648, 8.961], [3.99, 7.07, 10.951], [5.993, 8.473, 10.948], [5.998, 9.895, 8.961], [3.995, 5.642, 12.933], [3.991, 7.07, 14.924], [5.997, 8.48, 14.928], [5.997, 9.895, 12.934], [0.009, 0.009, 16.953], [0.015, 1.432, 18.971], [1.991, 2.862, 18.972], [1.983, 4.255, 16.964], [0.094, 0.097, 21.031], [0.019, 1.427, 23.097], [1.906, 2.946, 23.088], [1.984, 4.259, 21.012], [0.015, 5.66, 16.959], [0.02, 7.022, 18.974], [1.981, 8.457, 18.983], [1.979, 9.848, 16.961], [0.001, 5.682, 21.018], [0.019, 7.026, 23.091], [1.998, 8.478, 23.082], [1.968, 9.84, 21.016], [3.992, 11.223, 17.042], [3.98, 1.443, 18.96], [6.001, 2.841, 18.988], [6.008, 4.256, 16.964], [3.887, 0.012, 20.922], [3.985, 1.424, 23.091], [6.092, 2.923, 23.074], [6.009, 4.258, 21.013], [3.981, 5.637, 16.946], [3.974, 7.022, 18.974], [6.006, 8.374, 18.894], [6.016, 9.856, 16.964], [3.996, 5.66, 21.033], [3.975, 7.023, 23.092], [5.991, 8.398, 23.177], [6.008, 9.851, 21.021], [0.009, 0.009, 25.127], [0.015, 1.432, 27.145], [1.991, 2.862, 27.146], [1.983, 4.255, 25.138], [0.094, 0.097, 29.204], [0.019, 1.427, 31.271], [1.906, 2.946, 31.261], [1.984, 4.259, 29.186], [0.015, 5.66, 25.133], [0.02, 7.022, 27.147], [1.981, 8.457, 27.157], [1.979, 9.848, 25.135], [0.001, 5.682, 29.192], [0.019, 7.026, 31.265], [1.998, 8.478, 31.256], [1.968, 9.84, 29.19], [3.992, 11.223, 25.216], [3.98, 1.443, 27.134], [6.001, 2.841, 27.162], [6.008, 4.256, 25.137], [3.887, 0.012, 29.096], [3.985, 1.424, 31.265], [6.092, 2.923, 31.248], [6.009, 4.258, 29.186], [3.981, 5.637, 25.119], [3.974, 7.022, 27.147], [6.006, 8.374, 27.068], [6.016, 9.856, 25.138], [3.996, 5.66, 29.206], [3.975, 7.023, 31.266], [5.991, 8.398, 31.35], [6.008, 9.851, 29.195]]}, "superlattice_after_relaxing": {"cell_A": [[7.99, 0.0, 0.0], [0.0, 11.3, 0.0], [0.0, 0.0, 32.271]], "symbols": ["Ge", "Si", "Ge", "Ge", "Ge", "Ge", "Ge", "Ge", "Ge", "Ge", "Ge", "Ge", "Ge", "Ge", "Ge", "Si", "Ge", "Ge", "Ge", "Ge", "Ge", "Ge", "Ge", "Ge", "Ge", "Ge", "Ge", "Ge", "Ge", "Ge", "Ge", "Ge", "Ge", "Si", "Ge", "Ge", "Ge", "Ge", "Ge", "Ge", "Ge", "Ge", "Ge", "Ge", "Ge", "Ge", "Ge", "Si", "Ge", "Ge", "Ge", "Ge", "Ge", "Ge", "Ge", "Ge", "Ge", "Ge", "Ge", "Ge", "Ge", "Ge", "Ge", "Ge", "Al", "As", "Al", "As", "Al", "As", "Al", "As", "Al", "As", "Al", "As", "Al", "As", "Al", "As", "Al", "As", "Al", "As", "Al", "Sb", "Al", "As", "Al", "As", "Al", "As", "Al", "As", "Al", "Sb", "Al", "As", "Al", "As", "Al", "As", "Al", "As", "Al", "As", "Al", "As", "Al", "As", "Al", "As", "Al", "As", "Al", "As", "Al", "Sb", "Al", "As", "Al", "As", "Al", "As", "Al", "As", "Al", "Sb"], "positions_A": [[0.006, 0.047, 1.05], [0.004, 1.495, 2.982], [1.97, 2.883, 2.988], [1.969, 4.29, 0.99], [0.027, 11.384, 4.948], [0.005, 1.494, 6.966], [1.998, 2.912, 6.989], [1.998, 4.305, 4.983], [0.01, 5.716, 1.08], [0.004, 7.183, 3.028], [1.993, 8.594, 3.042], [1.98, 9.891, 0.969], [7.992, 5.718, 4.982], [0.005, 7.15, 6.968], [1.992, 8.588, 6.959], [1.997, 9.987, 4.997], [3.996, 11.249, 1.124], [3.994, 1.489, 3.012], [6.022, 2.885, 2.98], [6.023, 4.289, 0.963], [3.967, 11.372, 5.006], [3.99, 1.496, 6.99], [5.993, 2.904, 6.982], [5.994, 4.306, 4.978], [3.987, 5.661, 1.045], [3.994, 7.172, 2.983], [6.0, 8.576, 3.04], [6.017, 9.892, 0.999], [3.995, 5.725, 4.961], [3.99, 7.152, 6.962], [5.998, 8.562, 6.995], [5.993, 9.989, 5.016], [0.001, 0.106, 8.991], [0.005, 1.491, 10.959], [1.969, 2.885, 10.974], [1.992, 4.319, 8.985], [0.028, 11.393, 12.919], [0.002, 1.413, 14.986], [1.997, 2.822, 14.902], [1.992, 4.32, 12.964], [0.005, 5.741, 8.968], [0.005, 7.148, 10.966], [1.997, 8.575, 11.006], [1.992, 9.975, 8.988], [7.991, 5.741, 12.96], [0.002, 7.098, 14.987], [1.994, 8.522, 14.878], [1.992, 9.989, 12.958], [3.995, 11.381, 8.977], [3.99, 1.492, 10.964], [6.021, 2.879, 10.981], [5.998, 4.319, 8.985], [3.967, 11.367, 12.945], [3.993, 1.416, 14.977], [5.992, 2.825, 14.909], [5.998, 4.322, 12.968], [3.99, 5.734, 8.967], [3.99, 7.147, 10.963], [5.993, 8.552, 10.973], [5.998, 9.976, 8.989], [3.994, 5.733, 12.955], [3.992, 7.1, 14.985], [5.996, 8.505, 14.88], [5.998, 9.992, 12.944], [0.003, -0.043, 16.978], [0.018, 1.363, 19.003], [1.993, 2.789, 18.973], [2.0, 4.179, 16.951], [0.095, 0.018, 21.041], [0.018, 1.35, 23.098], [1.907, 2.863, 23.067], [1.981, 4.191, 21.005], [0.007, 5.587, 16.933], [0.022, 6.932, 18.965], [1.988, 8.372, 18.967], [2.0, 9.831, 16.982], [0.0, 5.613, 21.02], [0.019, 6.955, 23.086], [1.998, 8.401, 23.063], [1.965, 9.759, 20.998], [3.993, 11.261, 16.951], [3.977, 1.372, 18.953], [5.997, 2.756, 19.004], [5.989, 4.174, 16.98], [3.886, -0.078, 20.897], [3.986, 1.339, 23.067], [6.091, 2.842, 23.056], [6.011, 4.189, 21.009], [3.986, 5.603, 16.95], [3.972, 6.936, 19.003], [5.999, 8.281, 18.851], [5.99, 9.827, 16.954], [3.996, 5.581, 21.05], [3.976, 6.952, 23.094], [5.991, 8.325, 23.148], [6.012, 9.768, 20.979], [0.008, -0.07, 25.116], [0.014, 1.351, 27.13], [1.991, 2.777, 27.106], [1.983, 4.178, 25.11], [0.094, 0.004, 29.182], [0.023, 1.384, 31.222], [1.895, 2.929, 31.235], [1.986, 4.179, 29.128], [0.013, 5.581, 25.118], [0.019, 6.948, 27.13], [1.982, 8.379, 27.118], [1.978, 9.774, 25.107], [0.001, 5.591, 29.164], [0.019, 6.976, 31.224], [1.995, 8.441, 31.233], [1.97, 9.759, 29.142], [3.992, 11.145, 25.197], [3.981, 1.36, 27.119], [6.0, 2.758, 27.119], [6.007, 4.178, 25.109], [3.885, -0.072, 29.084], [3.983, 1.4, 31.233], [6.105, 2.895, 31.208], [6.006, 4.179, 29.124], [3.981, 5.559, 25.11], [3.975, 6.95, 27.129], [6.005, 8.3, 27.038], [6.015, 9.78, 25.109], [3.996, 5.575, 29.177], [3.976, 6.974, 31.223], [5.994, 8.35, 31.356], [6.005, 9.766, 29.171]]}, "run_times": ["r²SCAN+rVV10 relaxation of a strained layer in VASP, 2 runs (32 atoms): 1,437 to 1,799 s each on 16 vCPUs (Intel Xeon).", "r²SCAN and HSE06 levels of a strained layer in VASP, 2 runs (32 atoms): 780 to 3,511 s each on 16 vCPUs (AMD EPYC, Intel Xeon).", "r²SCAN levels of a strained layer, without and with spin–orbit coupling, in VASP, 2 runs (32 atoms): 413 to 944 s each on 16 vCPUs (Intel Xeon).", "r²SCAN relaxation of the superlattice in VASP (128 atoms): 2,317 s on 60 vCPUs (AMD EPYC)."]}